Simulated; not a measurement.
{"formula": "CoV2S4", "space_group": "C2/m", "property": "surface energy and work function", "of": {"face": "(1 0 0)", "terminations": ["Co, with S at 1.30 Å beneath it as cut", "S, with S at 0.21 Å and V at 1.38 Å beneath it as cut"]}, "method": {"name": "r²SCAN on a slab", "program": "dft", "known_error": "In our r²SCAN tests on four faces of Fe and Ni, work functions were 0.25 to 1.0 eV too low, and Fe's mean surface energy matched measurement; other magnets' are untested."}, "notes": ["The slab was started in the crystal's magnetic order, and no other was tried at the face.", "The surface stress is rough: in our test on one face of a metal, it went from 0.8 to 1.9 N/m with the mesh and the thickness.", "The moments are sizes, for each element's outermost atoms, however deep those lie. Each is within a sphere whose radius is about 0.4 of its atom's shortest bond, so a change in that bond at the face changes the value by that alone.", "The cut breaks 14.7 Co–S (2.38 to 2.47 Å) and 4.9 Co–V (2.89 Å) bonds per nm², for the two new faces together.", "The slab's two sides differ, so its energy and stress are their means, and any pair of numbers is in the order of the terminations.", "The slab is bare and stoichiometric. A learned potential (PET-OMat) chose its cut and starting positions, from which r²SCAN relaxed it, with its middle held. A reconstruction may have been missed, and no other thickness was tried.", "The remaining notes are on the crystal's structure and ground state.", "r²SCAN can give a metal moments that are too large, or that the real one lacks, and can choose the wrong order."], "caution": "The crystal's structure or ground state is in some doubt; see the notes after the results.", "values": {"mean_surface_energy_J_per_m2": 0.85, "work_function_eV": [3.59, 6.15], "mean_tensile_surface_stress_averaged_over_directions_N_per_m": 0.2, "outer_atoms_move_out_from_slab_middle_A": [{"Co": -0.44}, {"S": 0.0}], "moment_within_spheres_of_topmost_atoms_μB": [{"Co": 1.76, "V": 1.65}, {"Co": 2.2, "V": 1.38}], "their_moment_within_spheres_in_the_crystal_μB": [{"Co": 2.25, "V": 1.56}, {"Co": 2.25, "V": 1.56}]}, "structure": {"cell": {"a": 12.455, "b": 3.465, "c": 5.883, "beta": 116.81}, "sites": [["Co", "2a", 0, 0, 0], ["V", "4i", 0.2589, 0, 0.2915], ["S", "4i", 0.117, 0, 0.4502], ["S", "4i", 0.3641, 0, 0.0228]], "relaxed_in": "r²SCAN", "starting_structure": "a calculated one from the Materials Project", "slab": {"atoms": 14, "thickness_A": 11.1, "surface_cell": {"a": 3.47, "b": 5.88, "gamma": 90.0}}}, "ground_state": {"method": "r²SCAN", "program": "dft", "energy_above_hull_meV_per_atom": 30, "magnetic_order": "ferrimagnetic"}, "notes_on_the_results": {"notes": ["Another cut of this face gives 0.75 J/m².", "The remaining notes are on the crystal's structure and ground state.", "The ground state's bands, in r²SCAN, touch or overlap only slightly, and that functional can close a real gap."]}, "run_times": {"this_property": ["The learned potential PET-OMat, first guess at the structure, which DFT may not use (7 atoms): 9 s on 4 vCPUs (AMD EPYC).", "The learned potential PET-OMat, screening and relaxations of candidate slabs, 3 runs (at most 96 atoms): from 36 s (1 face) to 2.2 min (15 faces) on 16 vCPUs, summing to 3.6 min.", "r²SCAN relaxation in a fixed cell, 4 runs (spin-polarised, cell with vacuum): from 42 s (21 atoms, 66 k-points, 6 steps) to 73 s (28 atoms, 42 k-points, 7 steps) on 16 vCPUs, summing to 4.2 min.", "r²SCAN single point, 8 runs (spin-polarised): from 53 s (21 atoms, 144 k-points, cell with vacuum) to 2.5 min (28 atoms, 90 k-points, cell with vacuum) on 16 vCPUs, summing to 13 min.", "Together these used 5.6 vCPU-hours.", "These runs were for 4 cuts of its faces together."]}}